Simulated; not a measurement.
{"formula": "FeNi2Pd6", "space_group": "Fmmm", "property": "relaxed structure and formation energy", "method": {"name": "r²SCAN", "program": "dft", "known_error": "On magnetic metals in our tests, it missed measured formation enthalpies by 0.08 eV per atom and volumes by 2% on average. Its competing phases and elements may have used any of our builds. Put on one zero, their energies agreed within 0.13 meV per atom in nine of ten, but about one magnetic run in fifty ended in another state."}, "notes": ["A learned potential took the relaxation's first steps, and DFT finished it. No distortion of lower symmetry was looked for, except any that an order of spins or orbitals brings, so the crystal may be unstable against one.", "The hull is built from a list of measured and predicted phases of these elements, in the same method. Most of those were relaxed by a learned potential and then loosely by DFT, which in a few left the potential's cell as it was.", "In our tests the cohesive energies of 22 transition metals missed by 0.4 eV per atom on average, and a compound carries its elements' errors in proportion.", "The states at the Fermi level are averaged over about 0.1 eV.", "A label such as Pd1 counts that element's sites, in the structure's order.", "The formation energy is relative to ferromagnetic bcc Fe, ferromagnetic fcc Ni and fcc Pd (ferromagnetic in r²SCAN, unlike the real metal; the moments lower that metal by about 10 meV per Pd atom).", "Our list of phases has no other structure of this formula, so none was compared.", "r²SCAN puts the magnetic metals Cr, Fe and Co too low in energy beside many of their compounds, so one that has been made can seem unstable, most of all where that element is among its competing phases. In our tests, the formation energies of CoSb, Co₂P, Zr₂Co, HfCo₂, FeGe, FeSi and Cr₃Si lay about 0.1 to 0.2 eV per atom above measured ones, but those of Pt's alloys with Cr or Fe (CrPt₃, FePt, FePt₃ and Fe₃Pt) lay about as far below.", "r²SCAN can give a metal moments that are too large, or that the real one lacks, and can choose the wrong order."], "structure": {"cell": {"a": 3.878, "b": 10.999, "c": 11.622}, "sites": [["Fe", "4a", 0, 0, 0], ["Ni", "8i", 0, 0, 0.3337], ["Pd", "8h", 0, 0.343, 0], ["Pd", "16m", 0, 0.1566, 0.1669]], "relaxed_in": "r²SCAN", "before_relaxation": {"source": "a calculated one from the Alexandria database", "space_group": "Fmmm", "cell": {"a": 3.909, "b": 11.157, "c": 11.698}, "sites": [["Fe", "4a", 0, 0, 0], ["Ni", "8i", 0, 0, 0.3344], ["Pd", "8h", 0, 0.3422, 0], ["Pd", "16m", 0, 0.157, 0.1668]]}}, "values": {"formation_energy_eV_per_atom": -0.103, "energy_above_hull_meV_per_atom": 0, "cohesive_energy_eV_per_atom": 4.39, "band_gap_eV": 0.0, "states_at_fermi_level_per_eV_per_atom": 0.63, "unenhanced_sommerfeld_coefficient_mJ_per_K2_per_mol_of_atoms": 1.49, "density_g_per_cm3": 10.88, "volume_Å3_per_atom": 13.77, "magnetic_order": "ferromagnetic", "kind_of_order_is_decided_in_this_method": true, "net_moment_μB_per_formula_unit": 7.16, "dimensions_of_bonding": 3, "is_polar": false, "nearest_neighbours_Å": {"Fe–Pd": 2.59, "Ni–Pd": 2.59}, "neighbours": {"Fe": "8 Pd (4 at 2.59 and 4 at 2.60 Å) and 4 Ni at 2.74 Å [cuboctahedron]", "Ni": "8 Pd at 2.59 Å, 2 Fe at 2.74 Å and 2 Ni at 2.75 Å [cuboctahedron]", "Pd1": "2 Ni at 2.59 Å, 2 Fe at 2.60 Å and 8 Pd (4 at 2.74 and 4 at 2.82 Å) [cuboctahedron]", "Pd2": "3 Ni at 2.59 Å, 1 Fe at 2.59 Å and 8 Pd (4 at 2.74, 2 at 2.82 and 2 at 2.83 Å) [cuboctahedron]"}, "shortest_distances_of_other_pairs_Å": {"Fe–Fe": 3.88}, "lowest_mixture_of_other_formulas": [{"formula": "FeNiPd4", "space_group": "Cmmm", "share_of_atoms": 0.667, "formation_energy_eV_per_atom": -0.137, "structure_is_by_analogy": true}, {"formula": "NiPd3", "space_group": "P4/mmm", "share_of_atoms": 0.296, "formation_energy_eV_per_atom": -0.023, "structure_is_by_analogy": true}, {"formula": "Ni", "share_of_atoms": 0.037}], "energy_above_that_mixture_meV_per_atom": -5}, "notes_on_the_results": {"notes": ["The relaxed crystal is itself among the listed phases, one from OQMD."]}, "run_times": {"relaxation_and_ground_state": ["The learned potential PET-OMat, first guess at the structure, which DFT may not use (9 atoms): 10 s on 4 vCPUs (AMD EPYC).", "r²SCAN single point, 6 runs (9 atoms): from 14 s (324 k-points, light settings) to 33 s (324 k-points, spin-polarised, light settings) on 4 vCPUs (AMD EPYC), summing to 2.3 min.", "r²SCAN single point, 7 runs (spin-polarised): from 11 s (18 atoms, 162 k-points, light settings) to 50 s (36 atoms, 80 k-points, light settings) on 16 vCPUs, summing to 3.1 min.", "r²SCAN relaxation, 3 runs (spin-polarised): from 17 s (9 atoms, 375 k-points, 5 steps) to 36 s (18 atoms, 432 k-points, 4 steps) on 16 vCPUs (AMD EPYC), summing to 76 s.", "r²SCAN single point with band energies (9 atoms, 648 k-points, bands at 259 k-points, spin-polarised): 31 s on 16 vCPUs (AMD EPYC).", "Together these used 88 vCPU-minutes."]}}